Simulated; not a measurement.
{"molecule": "ZnMe2(thf)", "what": "The cross section and rate for the ionisation of dimethyl(tetrahydrofuran)zinc by electrons, with its polarisability, in the gas", "formula": "C6H14OZn", "ligands": {"Me": "methyl", "thf": "tetrahydrofuran"}, "about": "Each species is calculated as one molecule in vacuum, in its lowest form found. Molecules are chosen to fill series, and some have never been made.", "series": ["The ions of Zn(thf)X2, in the gas", "The ions of ZnMe2L (L neutral), in the gas"], "method": {"structure": "The lowest form found of the neutral, a singlet, from starts that the learned potential OrbMol-v2 proposed. It was relaxed in ωB97X-D3(BJ), in PySCF.", "cross_section": "The binary-encounter-Bethe (BEB) model of Kim and Rudd (Phys. Rev. A 50, 3954), a formula with no fitted constant, on the binding and kinetic energies of Hartree–Fock orbitals from PySCF 2.15.1. Those are in def2-TZVP. The level with the largest share (100%) of the orbital that ωB97X-D3(BJ)'s ion lacks is moved to ωB97M-V's vertical ionisation energy, as is any that lies above that, and the others keep Hartree–Fock's energies, which are often too deep. The rates depend strongly on those levels, so they're rougher than the peak. It's the total over all the ions that a collision gives, but leaves out excitation followed by autoionisation. Orbitals of like energies are listed together. Atoms beyond Ne have that basis uncontracted, and SBKJC core potentials, after Huo and Kim (Chem. Phys. Lett. 319, 576). Ionisation from those cores is left out.", "on_G₀W₀'s_levels": "The same sum, on ωB97X-D3(BJ)'s orbitals in that basis, with their binding energies from PySCF's G₀W₀ (density-fitted, by analytic continuation), and with no level moved. Each estimates a band of the photoelectron spectrum, without spin–orbit coupling, though beyond about 20 eV a real band often breaks up into satellites. Levels that DFT puts deeper than 40 eV only keep DFT's energies, and are marked so. A level's make-up is Löwdin's, in the free atoms' orbitals.", "dipole_and_polarisability": "ωB97M-V without its VV10 term, in PySCF, with all electrons in x2c-TZVPPall and diffuse functions. The polarisability is the electronic part alone, from the dipole in small static fields."}, "checks_against_measurements": ["On 13 measured peak cross sections of main-group molecules (etchants, CO2 and halides of Si, Ga, Ge and Sn), BEB on Hartree–Fock's levels is off by a mean of 1.54 Å² (20.6%), and it misses the limits that were set beforehand (20% in values, 50% in their differences, and 85% of those with the right sign). Its mean signed error is -9.8%, and its largest is 3.71 Å². Its differences between related molecules are 38% off, and 10 of the 11 that are clearly not zero have the right sign. On those 13, BEB on G₀W₀'s levels is off by 22.7%, and misses the limits too. On 7 more (alcohols, oxides of nitrogen and C2H2), which are too few to judge, the two are off by 12.5% and 20.6%, or 16.1% and 19.5% with a rough value for SiMe4.", "The rates, and the cross sections away from the peak, aren't checked.", "On 240 measured photoelectron bands up to 20 eV, of 50 small closed-shell molecules with no metal (matched in order), G₀W₀ is off by a mean of 0.24 eV (1.6%) and at most 1.0 eV, which passes the limit of 3% that was set beforehand. On 58 measured first bands of closed shells, many with heavy atoms, G₀W₀ is off by a mean of 0.15 eV (1.3%) and at most 0.5 eV, which passes the limit of 3% that was set beforehand. Radicals' aren't checked.", "On 16 measured polarisabilities (of hydrides, halides, three metallocenes and OsO4), ωB97M-V is off by a mean of 0.31 Å³ (3.6%), which passes the limit of 6% that was set beforehand, as do its trends. It had no case like this one, so this counts as unchecked."], "vertical_ionisation_energy_eV": {"ωB97M-V": 8.82, "PBE0-D3(BJ)": 8.55, "r²SCAN-D4": 8.45, "B2GP-PLYP-D3(BJ)": 8.68}, "Hartree–Fock_orbitals_[binding_eV,kinetic_eV,electrons]": [[9.3, 31.5, 2, "moved to the ionisation energy"], [10.7, 41.9, 2], [12.4, 50.4, 2], [13.0, 30.6, 2], [13.5, 33.1, 6], [13.8, 25.7, 2], [13.8, 29.2, 2], [13.9, 34.1, 2], [14.3, 43.1, 2], [15.4, 37.4, 2], [16.4, 35.6, 2], [17.2, 37.9, 2], [18.8, 37.5, 2], [19.0, 49.8, 2], [19.9, 263.7, 2], [20.4, 293.0, 8], [22.2, 38.8, 2], [22.9, 41.9, 2], [23.9, 33.8, 2], [24.2, 45.9, 2], [27.4, 39.7, 2], [29.0, 40.3, 2], [38.2, 65.7, 2], [104.9, 151.2, 6], [157.1, 79.2, 2], [305.6, 436.0, 12], [560.1, 794.4, 2]], "BEB_cross_section_Å²": {"10 eV": 0.215, "12 eV": 0.702, "15 eV": 2.29, "20 eV": 6.34, "30 eV": 12.7, "50 eV": 18.4, "70 eV": 19.9, "100 eV": 19.7, "200 eV": 16.1, "500 eV": 9.86, "1000 eV": 6.12}, "its_peak": {"eV": 80, "Å²": 20.0}, "BEB_rate_coefficient_for_Maxwellian_electrons_m³_per_s": {"kT = 2 eV": {"value": 4.3e-16, "with_the_methods'_highest_and_lowest_ionisation_energies": [4.3e-16, 5.1e-16]}, "kT = 3 eV": {"value": 3.5e-15, "with_the_methods'_highest_and_lowest_ionisation_energies": [3.5e-15, 3.8e-15]}, "kT = 5 eV": {"value": 2.3e-14, "with_the_methods'_highest_and_lowest_ionisation_energies": [2.3e-14, 2.4e-14]}, "kT = 10 eV": {"value": 1.3e-13, "with_the_methods'_highest_and_lowest_ionisation_energies": [1.3e-13, 1.3e-13]}}, "on_G₀W₀'s_levels": {"G₀W₀_levels_[binding_eV,kinetic_eV,electrons,make-up]": [[8.9, 33.8, 2, "87% C 2p"], [10.0, 61.0, 2, "39% C 2p, 29% O 2p"], [11.1, 52.8, 2, "43% O 2p, 31% C 2p"], [12.4, 31.7, 2, "51% C 2p, 48% H 1s"], [12.5, 38.9, 2, "59% C 2p, 22% H 1s"], [12.6, 44.2, 2, "58% C 2p, 34% H 1s"], [12.8, 49.3, 2, "53% C 2p, 38% H 1s"], [13.0, 37.6, 4, "61% C 2p, 27% H 1s"], [13.1, 26.4, 2, "60% C 2p, 37% H 1s"], [13.2, 38.6, 2, "62% C 2p"], [14.4, 40.0, 2, "51% C 2p, 29% H 1s"], [15.0, 63.7, 2, "48% C 2p, 22% H 1s"], [15.6, 229.9, 2, "73% Zn 3d"], [15.7, 268.8, 6, "88% Zn 3d"], [15.8, 300.8, 2, "99% Zn 3d"], [16.1, 87.0, 2, "41% C 2p, 20% Zn 3d"], [17.1, 35.5, 2, "53% C 2p, 20% O 2p"], [17.6, 35.3, 2, "52% C 2p, 21% H 1s"], [20.0, 39.7, 2, "29% C 2s, 29% C 2p"], [20.5, 41.0, 2, "30% C 2s, 28% C 2p"], [21.0, 33.9, 2, "54% C 2s, 43% H 1s"], [21.2, 37.8, 2, "51% C 2s, 39% H 1s"], [24.1, 41.0, 2, "53% C 2s, 21% H 1s"], [25.2, 41.7, 2, "54% C 2s"], [32.4, 65.3, 2, "56% O 2s"], [89.3, 150.5, 6, "100% Zn 3p", "DFT's"], [136.5, 78.8, 2, "99% Zn 3s", "DFT's"], [279.7, 435.5, 12, "99% C 1s", "DFT's"], [523.7, 793.8, 2, "100% O 1s", "DFT's"]], "BEB_cross_section_Å²": {"10 eV": 0.188, "12 eV": 0.774, "15 eV": 2.9, "20 eV": 7.43, "30 eV": 14.4, "50 eV": 20.4, "70 eV": 21.9, "100 eV": 21.7, "200 eV": 17.9, "500 eV": 11.0, "1000 eV": 6.87}, "its_peak": {"eV": 80, "Å²": 22.1}, "BEB_rate_coefficient_for_Maxwellian_electrons_m³_per_s": {"kT = 2 eV": 5e-16, "kT = 3 eV": 4.1e-15, "kT = 5 eV": 2.7e-14, "kT = 10 eV": 1.4e-13}, "agreement": "Its first level, at 8.90 eV, is 1% above ωB97M-V's vertical ionisation energy. Its peak is 10% above that on Hartree–Fock's levels, and its rate at kT = 3 eV is 18% above theirs."}, "in_ωB97M-V": {"dipole_moment_D": 3.29, "mean_polarisability_Å³": 15.4}, "atoms_in_ωB97X-D3(BJ)_Å": "Zn 0.000 0.000 0.000; C -1.767 0.717 0.469; H -2.515 0.505 -0.315; H -1.745 1.812 0.613; H -2.148 0.280 1.407; C 1.734 -0.918 0.086; H 1.899 -1.562 -0.795; H 1.811 -1.562 0.978; H 2.577 -0.206 0.133; C 1.876 2.614 -1.965; C 0.484 3.274 -1.809; C -0.483 2.199 -2.324; O 0.214 0.963 -2.137; C 1.557 1.234 -2.554; H 2.550 3.189 -2.617; H 2.372 2.508 -0.988; H 0.389 4.211 -2.377; H 0.274 3.502 -0.753; H -1.431 2.140 -1.777; H -0.693 2.328 -3.401; H 1.589 1.249 -3.659; H 2.197 0.423 -2.186", "run_times": ["ωB97X-D3(BJ) relaxations of a neutral species, with its vibrations, and its single points in four functionals and with spin–orbit coupling, and its ions at that structure, its Hartree–Fock orbitals and its dipole in small fields, in PySCF (22 atoms): 774 s on 8 vCPUs (AMD EPYC).", "ωB97X-D3(BJ) single points of a neutral and its cation, with the neutral's Hartree–Fock orbitals and G0W0 levels, in PySCF (22 atoms): 148 s on 8 vCPUs (AMD EPYC)."]}